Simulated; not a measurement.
{"formula": "Al2W3O12", "space_group": "Pbcn", "property": "the electronic and static permittivities, Born charges and optical vibrations at Γ", "method": {"name": "the dielectric response, starting from the crystal as relaxed in B3LYP", "program": "our DFT code", "run_in": "B3LYP", "as_run": ["Our DFT code calculated the response to a field and the vibrations at Γ by perturbation theory in B3LYP, for the relaxed crystal. The force constants come from a coarser k-mesh than usual, and are corrected by the change that r²SCAN shows between the two."], "by_quantity": ["birefringence: B3LYP, of the electrons alone, at long wavelengths; in size", "refractive index: B3LYP, of the electrons alone, at long wavelengths"], "in_general": "Perturbation theory gives the electronic permittivity and, except in most magnets, the Born charges. Where it can't take the ground state's functional, another stands in. Harmonic vibrations give the ions' part. Against measurements, r²SCAN's electronic permittivity was typically 5% off (HSE06's 2%), at worst 31% high or 66% low, and the top frequency 3%. Across 120 crystals, r²SCAN's static permittivity was typically 4% off below 20, and 21% above. Our DFT code gives the electrons' response and force constants. A repeat uses VASP. Our own scripts take slopes where runs give only forces or Berry phases, impose symmetry and sum rules, find the modes, and apply Gonze and Lee's formulas."}, "notes": ["Our DFT code calculated the response to a field and the vibrations at Γ by perturbation theory in B3LYP, for the relaxed crystal. The force constants come from a coarser k-mesh than usual, and are corrected by the change that r²SCAN shows between the two."], "values": {"electronic_permittivity": 2.74, "static_permittivity": 6.0, "refractive_index": 1.656, "birefringence": 0.018, "lowest_optical_vibration_at_Γ_in_cm⁻¹": 51, "highest_vibration_at_Γ_without_the_longitudinal_shift_in_cm⁻¹": 1057, "highest_vibration_at_Γ_with_the_longitudinal_shift_in_cm⁻¹": 1057}, "structure": {"cell": {"a": 12.827, "b": 9.153, "c": 9.228}, "sites": [["Al", "8d", 0.1179, 0.2502, 0.0318], ["W", "4c", 0, 0.5275, 0.25], ["W", "8d", 0.1443, 0.1083, 0.3865], ["O", "8d", 0.0235, 0.1858, 0.4384], ["O", "8d", 0.0704, 0.3608, 0.8724], ["O", "8d", 0.0893, 0.4145, 0.1545], ["O", "8d", 0.1397, 0.0834, 0.9145], ["O", "8d", 0.1618, 0.1442, 0.1986], ["O", "8d", 0.2458, 0.1864, 0.4922]], "relaxed_in": "B3LYP", "starting_structure": "a calculated one from the Materials Project"}, "notes_on_the_results": {"notes": ["Electronic permittivity ε∞, with the ions held: 2.71 along a, 2.77 along b and 2.74 along c, with a mean of 2.74. Well below the gap and above the vibrations, the mean gives a refractive index of 1.656, and the birefringence is 0.018.", "Born charges in e, as means over directions, with their range over an element's sites: Al +4.32, W +3.79 to +3.89, O −1.80 to −1.61.", "Static permittivity, with the ions free and the cell held: 5.89 along a, 6.13 along b and 6.05 along c, with a mean of 6.02. Of the 3.28 that the ions add to the mean, 0.58 comes from the vibration at 403 cm⁻¹ (kinetic energy 72% Al and 26% O), 0.34 from that at 406 cm⁻¹ (56% O and 43% Al) and 0.29 from that at 389 cm⁻¹ (79% O and 16% Al). The lowest vibration that adds 0.1 or more is at 361 cm⁻¹ (84% O and 12% W), and adds 0.16. The polar vibrations' mean frequency, weighted by what each adds and taken over inverse squares, is 390 cm⁻¹. That leaves out those under 127 cm⁻¹, which together add only 0.09.", "Optical vibrations at Γ, without the longitudinal shift, run from 51 to 1057 cm⁻¹, and number 201. The lowest one's kinetic energy is 77% O and 22% W, and the highest one's 100% O. With the field that a long polar wave brings, the polar vibrations reach 1051 cm⁻¹ at most, so the highest frequency is still the 1057 of one that isn't polar."]}, "run_times": {"this_calculation": ["Our DFT code, B3LYP DFPT Γ-point phonons with their ground state (68 atoms, 4 k-points): 2.0 h on 32 vCPUs (AMD EPYC).", "Our DFT code, r²SCAN DFPT Γ-point phonons with their ground state, 2 runs (68 atoms): 2.5 min (4 k-points) and 4.8 min (8 k-points) on 16 vCPUs (AMD EPYC).", "Our DFT code, B3LYP single point (68 atoms, 4 k-points): 59 s on 16 vCPUs (AMD EPYC).", "Our DFT code, B3LYP DFPT permittivity and Born charges with their ground state (68 atoms, 4 k-points): 20 min on 32 vCPUs (AMD EPYC).", "Together these used 76 vCPU-hours."]}}